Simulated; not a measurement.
{"formula": "La6Ir3Ga", "space_group": "P2_1/m", "property": "orbital make-up of the electronic states", "method": {"name": "r²SCAN, with Löwdin's projections of the states", "program": "our DFT code", "known_error": "In our tests on 61 crystals, our DFT code and VASP agreed within 0.05 eV on a centre and 1 point on a share nine times in ten, but another choice of orbitals often changes a share by 10 to 60% of itself, and typically moves a centre by 0.1 eV, or by 0.3 for an early metal's d and 0.7 for a metal's p."}, "notes": ["Our DFT code projects the states on free atoms' orbitals, made orthogonal by Löwdin's method, and our own script averages over energy, so counts and shares are approximate.", "A shell's centre is the mean energy of the middle 80% of its filled states, over all its element's atoms, and its marks are the means around their 10% and 90% points. Its count includes its share of the bonds, so a formally empty shell has one too.", "Energies are from the Fermi level, and states are counted down to −12 eV, or −17 for La 5d, Ga 4s and Ga 4p. A shell may have gaps between its marks, so its centre is a mean and needn't be a level. Weight in a distant band can pull a mark far out, and the centre too.", "Densities of states are of both spins, and are converged to about 5%, except beside narrow peaks and in dips. Those at the Fermi level are averaged over about 0.1 eV, so beside a steep edge they take in its tail.", "The rest of the states lies in shells that aren't named, such as most elements' outer s, or in no orbital, as between the atoms. Most metals' empty p shells aren't projected on, so their neighbours' counts and shares take in part of that weight.", "The d shell of La is wide enough to take in part of the neighbours' states, so its weight in the filled states and at the Fermi level can be too high.", "The f shell of La is empty in the free atom, so its count is mixed in from other states, and its weight in the filled states and at the Fermi level depends much on the projection.", "These states are calculated without spin–orbit coupling, which would split Ir 5d."], "values": {"filled_shells": {"La 5d": {"electrons_per_atom": 2.1, "centre_eV": -2.2, "lower_mark_eV": -3.8, "upper_mark_eV": -0.3}, "La 4f": {"electrons_per_atom": 0.2, "centre_eV": -2.14, "lower_mark_eV": -3.3, "upper_mark_eV": -0.3}, "Ir 5d": {"electrons_per_atom": 8.0, "centre_eV": -2.7, "lower_mark_eV": -3.4, "upper_mark_eV": -2.2}, "Ga 4s": {"electrons_per_atom": 1.3, "centre_eV": -5.75, "lower_mark_eV": -6.1, "upper_mark_eV": -4.2}, "Ga 4p": {"electrons_per_atom": 2.2, "centre_eV": -0.97, "lower_mark_eV": -2.4, "upper_mark_eV": -0.2}}, "states_at_the_fermi_level_per_eV_per_atom": 0.6, "mean_states_per_eV_per_atom_in_ranges_from_the_fermi_level": {"−1.5 to 0 eV": 0.6, "−0.3 to 0 eV": 0.65, "0 to 0.3 eV": 0.8, "0 to 1.5 eV": 1.14}, "shares_at_the_fermi_level_percent": {"La 5d": 62, "Ga 4p": 11, "La 4f": 6, "Ir 5d": 5, "the rest": 16}, "states_at_the_fermi_level_per_eV_per_atom_of_its_element": {"La 5d": 0.61, "La 4f": 0.061, "Ir 5d": 0.094, "Ga 4s": 0.017, "Ga 4p": 0.65}}, "structure": {"cell": {"a": 12.019, "b": 4.241, "c": 12.396, "beta": 108.4}, "sites": [["La", "2e", 0.0376, 0.25, 0.3946], ["La", "2e", 0.1039, 0.25, 0.9421], ["La", "2e", 0.3692, 0.25, 0.5359], ["La", "2e", 0.5773, 0.25, 0.9112], ["La", "2e", 0.7103, 0.25, 0.2397], ["La", "2e", 0.7805, 0.25, 0.7394], ["Ir", "2e", 0.0524, 0.25, 0.1649], ["Ir", "2e", 0.341, 0.25, 0.9168], ["Ir", "2e", 0.8104, 0.25, 0.503], ["Ga", "2e", 0.4518, 0.25, 0.3014]], "relaxed_in": "r²SCAN", "starting_structure": "a calculated one from the Alexandria database"}, "ground_state": {"method": "r²SCAN", "program": "our DFT code", "energy_above_hull_meV_per_atom": 25, "magnetic_order": "none"}, "notes_on_the_results": {"notes": ["Within 1.5 eV of the Fermi level the density of states, per eV and atom and averaged over about 0.1 eV, is highest (1.51) at the upper end of that range. Within 1.5 eV of the Fermi level it is lowest (0.46) at the lower end of that range."]}, "run_times": {"this_property": ["Our DFT code, r²SCAN single point with density of states (20 atoms, 81 k-points, 576-point k-mesh for the density of states): 5.2 min on 16 vCPUs (Intel Xeon)."]}}